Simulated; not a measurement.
{"formula": "SnP2S6", "space_group": "R3", "property": "an insulator's quasiparticle gap, as photoemission measures it", "method": {"name": "G₀W₀, starting from the crystal as relaxed in r²SCAN+rVV10", "program": "dft", "settings": {"start": "r²SCAN"}, "as_run": ["G₀W₀ from r²SCAN, by the DFT code, on the structure that r²SCAN+rVV10 relaxed in the DFT code, with the screening's full dependence on frequency and without spin–orbit coupling or phonons."], "by_quantity": ["band gap, least direct gap: G₀W₀ from r²SCAN"], "in_general": "One step of many-body perturbation theory corrects a starting functional's band edges for screened exchange and correlation. Excitons, phonons and spin–orbit coupling, which usually lower absorption edges, are left out. Started from r²SCAN it averaged 0.1 eV above 24 simple solids' measured gaps, and started from HSE06 0.3, scattering by 0.2. From r²SCAN, shallow filled d levels left gaps too narrow, by 1.4 eV in CuCl and 0.5 in ZnO, probably partly because our basis is incomplete. The DFT code calculates the quasiparticle levels. Our own scripts extrapolate them in plane waves and k-points, interpolate the corrections onto the crystal's denser bands, and for heavy atoms may estimate spin–orbit coupling from its effect in r²SCAN."}, "notes": ["G₀W₀ from r²SCAN, by the DFT code, on the structure that r²SCAN+rVV10 relaxed in the DFT code, with the screening's full dependence on frequency and without spin–orbit coupling or phonons."], "caution": "Some of these results are doubtful; see the notes after them.", "values": {"band_gap_by_G₀W₀_from_r²SCAN_in_eV": 2.44, "least_direct_gap_by_G₀W₀_from_r²SCAN_in_eV": 2.67, "excess_of_the_least_direct_gap_over_the_band_gap_by_G₀W₀_from_r²SCAN_in_eV": 0.24}, "structure": {"cell": {"a": 6.017, "c": 19.484}, "sites": [["Sn", "3a", 0, 0, 0], ["P", "3a", 0, 0, 0.2757], ["P", "3a", 0, 0, 0.3896], ["S", "9b", 0.0122, 0.3393, 0.0845], ["S", "9b", 0.0132, 0.676, 0.9148]], "relaxed_in": "r²SCAN+rVV10", "starting_structure": "a calculated one from the Materials Project"}, "notes_on_the_results": {"notes": ["Band gap by G₀W₀: 2.44 eV, indirect, from a point near k = (0.68, −0.34, 0.05) to Γ. The least direct gap is 2.67 eV, at a point near k = (0.66, −0.35, 0.01). Here k is in the reciprocal axes of the conventional cell.", "In r²SCAN without rVV10, G₀W₀'s two edge states lie 1.58 eV apart. With bare exact exchange in place of r²SCAN's exchange and correlation they would lie 7.8 eV apart, so screening takes back 5.4 eV. The quasiparticles' weights Z are 0.75 at the top and 0.78 at the bottom.", "Convergence: 32 k-points, with the screening and the empty bands cut off at 100 eV, give an unconverged 2.43 eV. Extrapolating the mesh, from 16 and 32 points, changes that by +0.01 eV. Extrapolating the basis, by runs with harder PAW files and cutoffs of up to 260 eV on a coarser mesh, and by a remainder that is fitted to higher cutoffs in small cells, changes it by 0.00 eV. An edge lies between the mesh's points, where the correction is interpolated. The numerical error is about ±0.06 eV, mostly from the basis.", "Spin–orbit coupling changes r²SCAN's gap by under 0.02 eV."], "on_the_method": {"caveats": ["An edge lies between the mesh's points, where the correction is interpolated. The numerical error is about ±0.06 eV, mostly from the basis."], "uncertainty_of_the_calculation": {"band gap": "0.06 eV"}}}, "run_times": {"this_calculation": ["G₀W₀@r²SCAN quasiparticle energies with their ground state, 5 runs (9 atoms): from 14 s (4 k-points, 492 bands, 100 eV screening cutoff) to 65 s (32 k-points, 492 bands, 100 eV screening cutoff) on 4 vCPUs (Intel Xeon), summing to 2.8 min.", "G₀W₀@r²SCAN quasiparticle energies with their ground state (9 atoms, 4 k-points, 1,972 bands, 260 eV screening cutoff): 14 s on 16 vCPUs (Intel Xeon).", "r²SCAN+rVV10 single point with band energies, 2 runs (9 atoms, 4×4×4 k-mesh): 4 s (bands at 4 k-points) and 5 s (bands at 3 k-points) on 4 vCPUs (Intel Xeon 6975P-C).", "r²SCAN single point, 2 runs (9 atoms): 7 s (4×4×4 k-mesh) and 12 s (200 k-points) on 4 vCPUs (AMD EPYC).", "r²SCAN single point with band energies, 4 runs (9 atoms, 4×4×4 k-mesh): from 7 s (bands at 3 k-points) to 16 s (bands at 64 k-points) on 4 vCPUs, summing to 49 s.", "r²SCAN+SOC single point with band energies (9 atoms, 4×4×4 k-mesh, with a search for the band edges over many further k-points): 12 s on 16 vCPUs (AMD EPYC).", "Together these used 23 vCPU-minutes."]}}